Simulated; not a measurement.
{"formula": "Ca3Pd4Si2", "space_group": "C2/m", "property": "plasma frequency and Fermi velocity", "method": {"name": "r²SCAN", "program": "The DFT code and BoltzTraP2 26.3.1", "known_error": "In our tests on 28 metals, its plasma frequencies missed the measured ones by 13% in the median and were mostly too high, most of all in the magnets Fe and FeSn, at 1.7 and 2.6 times the measured."}, "notes": ["BoltzTraP2 interpolated the bands from 2378 irreducible k-points. The sums over the Fermi surface are at 300 K, without spin–orbit coupling. The plasma frequency is Drude's, unscreened. All electrons are taken to have one mean free path λ, which isn't calculated. Correlations that make electrons heavier are left out."], "structure": {"cell": {"a": 10.842, "b": 4.192, "c": 8.8, "beta": 111.92}, "sites": [["Ca", "2a", 0, 0, 0], ["Ca", "4i", 0.3768, 0, 0.3033], ["Pd", "4i", 0.153, 0, 0.433], ["Pd", "4i", 0.2829, 0, 0.9247], ["Si", "4i", 0.3431, 0, 0.6951]], "relaxed_in": "r²SCAN", "starting_structure": "a calculated one from the Alexandria database"}, "values": {"plasma_frequency_eV": 3.69, "rms_fermi_velocity_1e5_m_per_s": 4.93, "resistivity_times_mean_free_path_1e-16_ohm_m2": 19.6, "lowest_plasma_frequency_eV": 2.03, "highest_plasma_frequency_eV": 4.59, "resistivity_times_mean_free_path_along_best_axis_1e-16_ohm_m2": 12.6, "resistivity_times_mean_free_path_along_worst_axis_1e-16_ohm_m2": 52.2}, "ground_state": {"method": "r²SCAN", "program": "dft", "energy_above_hull_meV_per_atom": 74, "magnetic_order": "none"}, "notes_on_the_results": {"notes": ["The plasma frequency is 4.59 eV along b, 3.96 at 12° from c and 2.03 at 12° from the normal to the bc plane, with a root mean square of 3.69. On their own k-mesh, these sums have 0.44 states per eV and atom at the Fermi level.", "The resistivity times λ is 12.6 × 10⁻¹⁶ Ω m² along b, 18.5 at 15° from c and 52.2 at 15° from the normal to the bc plane, with a harmonic mean of 19.6."]}, "run_times": {"this_property": ["r²SCAN single point with band energies, 8 runs (9 atoms, 240 k-points): from 12 s (bands at 134 k-points) to 38 s (bands at 1,189 k-points) on 16 vCPUs (Intel Xeon), summing to 3.2 min.", "BoltzTraP2, band interpolation and Boltzmann transport, 4 runs (9 atoms, 5 bands): from 4 s (134 irreducible k-points) to 25 s (2,378 irreducible k-points) on 4 vCPUs (AMD EPYC), summing to 38 s.", "Together these used 55 vCPU-minutes."]}}